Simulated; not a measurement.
{"formula": "CH10AlFN2O6P2", "space_group": "Cmcm", "property": "point defect", "of": {"defect": "C vacancy"}, "method": {"name": "DD-RSH-CAM supercell at one k-point, with the atoms held where r²SCAN+rVV10 left them after a search in PBEsol, and corrected for its size", "program": "VASP 6.6.1, with our DFT code for the band gap and the permittivities, and pydefect 0.10.1 for the correction", "known_error": "Seven anion vacancies' levels were 0.2 eV from measured ones on average."}, "notes": ["Charges from +4 to −2 were calculated, in a supercell of 92 atoms whose images lie 9.1 Å apart. There, at one mean-value k-point, away from Γ, VASP relaxed 19 defect structures with PBEsol, and then, with r²SCAN+rVV10, the best at each charge that the defect held. A relaxation stops, often at its first step in the second functional, once it is predicted to gain under 4 meV more in the first or 8 meV in the second, and that gain is counted. One that runs out of steps may have up to 50 meV left. The size correction (after Kumagai and Oba) uses a static permittivity of 4.6 to 5.6 by axis.", "Only the nearest neighbours are listed, so longer bonds may be left out.", "In our tests on nine oxides of Zn, Cd or main-group metals, DD-RSH-CAM's gap was always wider than the measured one, by 0.7 eV on average. So this gap may be too wide, and levels may lie nearer one edge or both than is given.", "The remaining notes are on the crystal's structure and ground state.", "The gap in r²SCAN+rVV10 is typically 20 to 30% too narrow, by our tests."], "caution": "Some of these results are doubtful; see the notes after them.", "values": {"host_band_gap_eV": 10.11, "stable_charges": [2, 0, -2], "transition_levels": [{"charges": "+2/0", "above_valence_band_eV": 3.47, "below_conduction_band_eV": 6.64}, {"charges": "0/-2", "above_valence_band_eV": 8.09, "below_conduction_band_eV": 2.02}]}, "structure": {"cell": {"a": 16.613, "b": 7.374, "c": 7}, "sites": [["N", "8g", 0.1782, 0.238, 0.25], ["H", "8f", 0, 0.5167, 0.6261], ["H", "8g", 0.1764, 0.3792, 0.25], ["H", "8g", 0.2373, 0.1919, 0.25], ["H", "16h", 0.1477, 0.1944, 0.1301], ["Al", "4a", 0, 0, 0], ["C", "4c", 0, 0.5726, 0.25], ["P", "8g", 0.0885, 0.7166, 0.25], ["O", "8g", 0.1652, 0.6086, 0.25], ["O", "16h", 0.0807, 0.1639, 0.5701], ["F", "4c", 0, 0.0935, 0.25]], "relaxed_in": "r²SCAN+rVV10", "starting_structure": "a measured one from the Crystallography Open Database"}, "ground_state": {"method": "r²SCAN+rVV10", "program": "our DFT code", "energy_above_hull_meV_per_atom": 0, "magnetic_order": "none"}, "notes_on_the_results": {"notes": ["VASP then ran DD-RSH-CAM on five of the defect's structures and on the perfect cell, with the atoms held. Those are the states that were stable in r²SCAN or might become so, and the hybrid hasn't tested any other charge. The valence-band top is the perfect cell's highest level, moved by r²SCAN's step from its k-point to the true top, and the gap of 10.1 eV is DD-RSH-CAM's by our DFT code. DD-RSH-CAM's share of exact exchange falls from 100% at short range to 43% at long range, which is the inverse of the crystal's electronic permittivity, and is half way between at 0.4 Å.", "As the Fermi level rises through the gap, the defect's charge goes from +2 to 0, then −2. (+2/0) lies 3.47 eV above the valence-band top and 6.64 eV below the conduction-band bottom. It takes more than one electron at once (negative U), and there the charge +1 lies 0.49 eV higher. (0/−2) lies 8.09 eV above the valence-band top and 2.02 eV below the conduction-band bottom. It takes more than one electron at once (negative U), and there the charge −1 lies 0.25 eV higher.", "Counting from the valence-band top, the study from r²SCAN+rVV10's energies, in HSE06's gap of 7.3 eV, has (+2/0) at 1.51 eV; (0/−2) at 5.89 eV. That puts (+2/0) 5.83 eV and (0/−2) 1.45 eV below HSE06's conduction-band bottom.", "At a charge of +2, its 2 nearest H (at first 1.09 Å away) move about 0.35 Å inwards. At a charge of 0, one H atom nearby moves 1.1 Å, and then has 1 H at 0.74 Å, while one other H atom moves 1.1 Å. At a charge of −2, one H atom nearby moves 1.2 Å, and then has 1 H at 0.76 Å, while one other H atom moves 1.1 Å.", "At a charge of −1, DD-RSH-CAM leaves a force of 1.4 eV/Å, net of any in the perfect cell, on an atom of a localised state that misses being stable by 0.25 eV, so that state might gain up to some tenths of an eV by relaxing."]}, "run_times": {"this_property": ["Our DFT code, r²SCAN DFPT permittivity and Born charges with their ground state (46 atoms, 24 k-points, further k-points of its own for the field's response): 17 s on 16 vCPUs (AMD EPYC).", "Our DFT code, RPA@r²SCAN dielectric matrix at one q-point with its ground state (46 atoms, 4 k-points, 1,789 empty bands, 150 eV screening cutoff): 2.7 min on 16 vCPUs (Intel Xeon).", "Our DFT code, DD-RSH-CAM single point (46 atoms, 3×3×3 k-mesh): 86 s on 16 vCPUs (Intel Xeon).", "Our DFT code, DD-RSH-CAM's screened stand-in single point with band energies (46 atoms, 3×3×3 k-mesh, bands at 2 k-points): 2.0 min on 16 vCPUs (Intel Xeon).", "Our DFT code, r²SCAN single point (46 atoms, 24 k-points): 11 s on 4 vCPUs (AMD EPYC).", "Our DFT code, r²SCAN single point (46 atoms, 90 k-points): 11 s on 16 vCPUs (AMD EPYC).", "Our DFT code, r²SCAN single point with band energies, 2 runs (46 atoms, 24 k-points): 8 s (bands at 18 k-points) and 11 s (bands at 33 k-points) on 16 vCPUs (AMD EPYC).", "Our DFT code, HSE06 single point with band energies (46 atoms, 3×3×3 k-mesh, bands at 2 k-points): 2.1 min on 16 vCPUs (AMD EPYC).", "Our DFT code, r²SCAN single point with band energies (46 atoms, 48 k-points, bands at 4 k-points): 8 s on 16 vCPUs (AMD EPYC).", "Our DFT code, r²SCAN DFPT Γ-point phonons, permittivity and Born charges with their ground state (46 atoms, 24 k-points, further k-points of its own for the field's response): 65 s on 16 vCPUs (AMD EPYC).", "pydefect, finite-size charge corrections, 28 runs: 1 to 4 s each on 4 vCPUs, summing to 71 s.", "Its runs, timed or not, include those on the perfect crystal, and the semilocal search for the defect's structures."]}}